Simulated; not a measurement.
{"formula": "SrZr(PO4)2", "space_group": "P-1", "property": "band gap", "method": {"name": "HSE06, without phonons or spin–orbit coupling, but for the values that name the coupling", "program": "dft"}, "notes": ["HSE06's band edges were sought on its k-mesh, at points where the ground state's bands lie at or near their edges, and where its own levels pointed to a narrower gap. So a place that symmetry doesn't fix is usually taken from those bands, and is only rough.", "Coordinates of k are in the reciprocal axes of the conventional cell."], "values": {"band_gap_eV": 6.1, "gap_type": "indirect", "valence_top_at": "zone-boundary point k = (0, 0.5, 0)", "conduction_bottom_at": "zone-boundary point k = (0, 0, 0.5)", "least_direct_gap_eV": 6.16, "least_direct_gap_at": "near k = (0.02, 0.23, −0.07)", "band_gap_with_spin_orbit_eV": 6.09}, "structure": {"cell": {"a": 5.142, "b": 7.754, "c": 7.908, "alpha": 92.61, "beta": 95.96, "gamma": 90.33}, "sites": [["Sr", "2i", 0.1982, 0.0239, 0.2702], ["Zr", "2i", 0.1611, 0.5267, 0.2225], ["P", "2i", 0.285, 0.2493, 0.8719], ["P", "2i", 0.2997, 0.7099, 0.6251], ["O", "2i", 0.0622, 0.686, 0.7286], ["O", "2i", 0.0882, 0.2575, 0.7089], ["O", "2i", 0.1922, 0.4175, 0.9663], ["O", "2i", 0.2389, 0.0872, 0.9607], ["O", "2i", 0.2695, 0.5802, 0.4733], ["O", "2i", 0.31, 0.8971, 0.5776], ["O", "2i", 0.4297, 0.7266, 0.168], ["O", "2i", 0.4513, 0.3333, 0.2596]], "relaxed_in": "r²SCAN", "starting_structure": "a calculated one from the Materials Project"}, "ground_state": {"method": "r²SCAN", "program": "dft", "energy_above_hull_meV_per_atom": 5, "band_gap_eV": 4.87, "magnetic_order": "none"}, "notes_on_the_results": {"notes": ["The gap with spin–orbit coupling is HSE06's, less the 0.01 eV that the coupling takes from the gap in r²SCAN on this structure."], "on_the_method": {"known_error": "In our tests on 19 crystals other than halides to which it gave over 6 eV, HSE06 missed the measured gap, mostly an edge of absorption, by 0.65 eV on average, and was usually too narrow."}}, "run_times": {"this_property": ["HSE06 single point with band energies (24 atoms, 16 k-points, bands at 2 k-points): 2.1 min on 16 vCPUs (Intel Xeon).", "r²SCAN+SOC single point with band energies (24 atoms, 36 k-points, with a search for the band edges): 8.3 min on 16 vCPUs (AMD EPYC).", "Together these used 2.8 vCPU-hours.", "Of these, the runs added for a study of the band edges with spin–orbit coupling used 2.2 vCPU-hours."]}}